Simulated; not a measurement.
{"formula": "LuPtIn", "space_group": "P-62m", "property": "optical response and colour of a metal", "method": {"name": "r²SCAN", "program": "dft", "known_error": "In our tests on 21 metals, its reflectance near 633 nm missed the measured one by 4 percentage points in the median, but by 19 to 28 in copper, TiN and AuAl₂, and in an earlier test by 38 in VN."}, "notes": ["The spectrum is that of independent particles, without local fields or spin–orbit coupling. The free electrons' damping isn't calculated, but taken as 0.1 eV. The transitions between bands are smeared by 0.1 eV, and their lifetimes, which would smooth peaks and dips, are left out.", "A reflectance is a flat surface's at normal incidence, and the colour is that of its mirror reflection in daylight. They and ε are means over polarisations. The film is free-standing and has that mean ε, and the sunlight is AM1.5G. The sphere is far smaller than the wavelength, and a value for a range is a mean over photon energy. The dip is the lowest clear local minimum from 390 to 750 nm, and its place is only rough.", "The lowest plasmon is taken as the first energy at which ε₁ rises through zero with an ε₂ under 2, or under 5 if that zero is sharp. The strongest peak of energy loss can lie far higher. Over 8 eV ε₁ often grazes zero, so the plasmon can be many eV wide, and another zero could have counted. Its energy hasn't been tested against measurement."], "values": {"unscreened_plasma_energy_of_free_electrons_eV": 4.18, "least_unscreened_plasma_energy_over_polarisations_eV": 3.4, "polarisation_of_plasmon_and_onset": "along c", "lowest_plasmon_eV": 12.08, "interband_onset_eV": null, "reflectance_percent": {"450 nm": 51, "550 nm": 49, "633 nm": 46, "650 nm": 45}, "permittivity_at_633_nm": {"ε1": 5.1, "ε2": 17}, "dip_in_reflectance": {"wavelength_nm": 670, "reflectance_percent": 44}, "interband_ε2": {"0.5 eV": 37, "0.75 eV": 23, "1 eV": 25, "1.25 eV": 23, "1.5 eV": 20, "2 eV": 17, "3 eV": 12, "5 eV": 8.2}, "colour_CIELAB": {"L*": 75, "a*": 0, "b*": -1, "C*": 1}, "sunlight_absorbed_by_an_opaque_piece_percent": 45, "daylight_through_a_10_nm_film_percent": 26, "width_of_hyperbolic_range_eV": 0.0, "absorption_of_a_small_sphere_in_water_um2_per_um3": {"400 to 700 nm": 16, "700 to 1350 nm": 7.4}, "mean_interband_ε2_from_800_to_2500_nm": 24}, "structure": {"cell": {"a": 7.573, "c": 3.762}, "sites": [["Lu", "3f", 0.404, 0, 0], ["Pt", "1a", 0, 0, 0], ["Pt", "2d", "1/3", "2/3", 0.5], ["In", "3g", 0.7365, 0, 0.5]], "relaxed_in": "r²SCAN", "starting_structure": "a calculated one from the Materials Project"}, "ground_state": {"method": "r²SCAN", "program": "dft", "energy_above_hull_meV_per_atom": 0, "magnetic_order": "none"}, "notes_on_the_results": {"notes": ["The DFT code found the electrons' ground state again for the spectrum, with its own PAW datasets, at the structure that an earlier build had relaxed. The spectrum's ε₁ includes, at each photon energy, the part from the empty bands above those that are summed, and from the atoms' cores where their datasets allow that.", "The free electrons' plasma energy is 4.18 eV (3.4 across c and 5.4 along c). The plasmon is given for light polarised along c, where the crystal conducts best. That polarisation's ε₁ first rises through zero at 1.67 eV, but with an ε₂ of 11 that is too damped to count as a plasmon. The lowest zero that is sharp, or has little loss, is the plasmon at 12.08 eV.", "Up to 8 eV, the mean ε₂ of the transitions between bands has a local peak of 18 at 2.1 eV. For light polarised along c, the ε₂ of the transitions between bands is already over 1 at 0.3 eV, the lowest energy that is looked at, so no onset is given. A clear window, in which it stays under 1 just above the plasmon, is looked for only where the plasmon lies under 5 eV.", "At 633 nm, depending on the polarisation, it reflects 48% across c and 43% along c, a contrast of 6 points by the unrounded values.", "Between 0.5 and 5 eV, a small sphere of it in water absorbs with its most prominent peak at 1.69 eV, where its cross-section for each volume is 13 μm² per μm³ and ε is 0.39 + 11i for the polarisation that absorbs most. By 5 eV that cross-section has risen further, to 60. The sphere's plasmon needs ε₁ near −3.5 and a small ε₂.", "From 0.83 eV to 1.10 eV, ε₁ is negative for one polarisation and positive for another, and that is the widest of several such stretches. But to count as hyperbolic it has to be larger in size than ε₂ in both, and no such range is 0.05 eV wide. Within that stretch it comes nearest at 0.92 eV, where ε is 3.3 + 33i across c and −29 + 12i along c."]}, "run_times": {"this_property": ["r²SCAN single point with independent-particle optics (9 atoms, 432 k-points, 86 empty bands, k·p interpolation between the k-points): 42 s on 16 vCPUs (Intel Xeon)."]}}